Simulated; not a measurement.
{"formula": "Au7Sb", "space_group": "C2/m", "property": "Mössbauer parameters", "of": {"nucleus": "197Au"}, "method": {"name": "r²SCAN", "program": "dft", "known_error": "Those of linear gold(I) were 11 to 38% too small, and those of square-planar gold(III) up to 1.9 mm/s off, most of all where the measured one is near zero."}, "notes": ["Spin–orbit coupling is left out, which can move the gradients at and beside Au and Sb. In our tests it moved some heavy elements' by next to nothing, and Bi's in Bi₂Se₃ by over half."], "structure": {"cell": {"a": 9.374, "b": 3.989, "c": 8.602, "beta": 112.79}, "sites": [["Au", "2a", 0, 0, 0], ["Au", "4i", 0.2395, 0, 0.3654], ["Au", "4i", 0.2584, 0, 0.8814], ["Au", "4i", 0.5102, 0, 0.7615], ["Sb", "2c", 0, 0, 0.5]], "relaxed_in": "r²SCAN", "starting_structure": "a calculated one from the Alexandria database"}, "values": {"sites": {"Au1": {"isomer_shift_mm_per_s": null, "quadrupole_splitting_mm_per_s": 0.42, "Vzz_1e21_V_per_m2": 4.0, "asymmetry": 0.04, "Vzz_axis": "at 48° to its shortest bond (to Au)"}, "Au2": {"isomer_shift_mm_per_s": null, "quadrupole_splitting_mm_per_s": -0.38, "Vzz_1e21_V_per_m2": -3.28, "asymmetry": 0.71, "Vzz_axis": "at 24° to its shortest bond (to Sb)"}, "Au3": {"isomer_shift_mm_per_s": null, "quadrupole_splitting_mm_per_s": 0.59, "Vzz_1e21_V_per_m2": 5.39, "asymmetry": 0.41, "Vzz_axis": "along its bonds to Au and Sb"}, "Au4": {"isomer_shift_mm_per_s": null, "quadrupole_splitting_mm_per_s": -0.73, "Vzz_1e21_V_per_m2": -6.85, "asymmetry": 0.05, "Vzz_axis": "at 68° to its shortest bond (to Au)"}}}, "ground_state": {"method": "r²SCAN", "program": "dft", "energy_above_hull_meV_per_atom": 71, "magnetic_order": "none"}, "notes_on_the_results": {"notes": ["The parameters are for atoms at rest. Velocities are for the γ ray of 77.3 keV. The splitting has the sign of eQVzz, for the ground level's tabulated quadrupole moment Q of +547 mb (Stone, IAEA, INDC(NDS)-0833, 2021). A site's number counts its element's sites in the structure's order.", "At Au1 the isomer shift comes out as −0.98 mm/s.", "At Au2 the isomer shift comes out as −0.15 mm/s.", "At Au3 the isomer shift comes out as −0.84 mm/s.", "At Au4 the isomer shift comes out as −0.40 mm/s.", "By Löwdin's projections in the DFT code, Au1's d orbitals hold 9.78 electrons, and dxy + dx²−y² − (dxz + dyz)/2 − dz² is 0.00, with z along the axis of Vzz; Au3's d orbitals hold 9.78 electrons, and dxy + dx²−y² − (dxz + dyz)/2 − dz² is 0.00, with z along the axis of Vzz; Au4's d orbitals hold 9.75 electrons, and dxy + dx²−y² − (dxz + dyz)/2 − dz² is −0.01, with z along the axis of Vzz. These counts move charge from anions to cations, so they compare only between sites with like neighbours, and to about 0.03 electron. A positive imbalance makes Vzz more positive, but uneven p orbitals, which aren't counted, often outweigh it.", "The isomer shift is against a source in Pt, from the density at the nucleus by a straight line that is fitted to the measured shifts of 12 sites. It misses those by nearly a fifth of their range, so the shift isn't given as a value."]}, "run_times": {"this_property": ["r²SCAN single point with electric field gradients (8 atoms, 3,267 k-points): 1.8 min on 16 vCPUs (Intel Xeon).", "r²SCAN single point with electric field gradients on a coarser k-mesh as a check (8 atoms, 1,512 k-points): 25 s on 16 vCPUs (Intel Xeon).", "r²SCAN single point (8 atoms, 675 k-points): 17 s on 16 vCPUs (AMD EPYC).", "Together these used 40 vCPU-minutes."]}}